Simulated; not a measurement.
{"formula": "K3CdBr5", "space_group": "I4/mcm", "property": "refractive index and optical absorption", "method": {"name": "r²SCAN+rVV10 by independent particles, moved to HSE06's gap, without excitons, local fields, phonons or spin–orbit coupling", "program": "dft", "known_error": "In our tests on 54 crystals with direct gaps over 1.2 eV, it missed the refractive index measured below the gap by 3% on average, while Abbe numbers were about a quarter too high, and absorption near the edge was often only half the measured."}, "notes": ["The onsets share the error of HSE06's gap. In our tests on 31 oxides and halides of Zn, Cd, Ga, In, Ge, Sn or Sb, HSE06's gap was nearly always narrower than the measured one, by 0.55 eV on average.", "The remaining notes are on the crystal's structure and ground state.", "The gap of a halide in r²SCAN+rVV10 is typically 25 to 35% too narrow, by our tests."], "structure": {"cell": {"a": 8.643, "c": 15.572}, "sites": [["K", "4a", 0, 0, 0.25], ["K", "8h", 0.1519, 0.6519, 0], ["Cd", "4b", 0, 0.5, 0.25], ["Br", "4c", 0, 0, 0], ["Br", "16l", 0.1631, 0.6631, 0.3552]], "relaxed_in": "r²SCAN+rVV10", "starting_structure": "a calculated one from the Alexandria database"}, "values": {"refractive_index_at_long_wavelengths": 1.74, "electronic_permittivity": 3.04, "refractive_index_at_589_nm": 1.78, "refractive_index_at_589_nm_by_polarisation": {"across c": 1.77, "along c": 1.79}, "birefringence_at_long_wavelengths": 0.022, "birefringence_at_589_nm": 0.024, "abbe_number": 30, "onset_of_direct_absorption_at_1_per_μm_eV": 4.24, "onset_above_band_gap_eV": 0.28, "onset_of_direct_absorption_at_10_per_μm_eV": 4.94, "direct_absorption_at_589_nm_per_μm": 0, "efficiency_of_an_ideal_solar_cell_0.5_μm_thick_by_direct_absorption_percent": 0.0}, "ground_state": {"method": "r²SCAN+rVV10", "program": "dft", "energy_above_hull_meV_per_atom": 47, "magnetic_order": "none"}, "notes_on_the_results": {"notes": ["Every transition is moved up by 0.67 eV, which makes the least direct gap 4.06 eV, as in HSE06. The band gap in HSE06 is 3.96 eV, and without phonons nothing is absorbed between the two.", "The transition across r²SCAN+rVV10's least direct gap, at Γ, is forbidden or nearly so: its Kane energy 2|p|²/m is under 0.01 eV. The first transition at that point whose mean Kane energy is 1 eV or more lies 0.17 eV higher.", "The polarisations' onsets lie close together: their spread, from where one reaches 1 per μm to where all do, is 0.02 eV.", "Up to 11 eV, the mean ε₂, smoothed by 0.1 eV, has peaks of 0.89 at 5.2 eV, 2.1 at 6.8 eV and 5.2 at 8.5 eV."]}, "run_times": {"this_property": ["HSE06 single point with band energies (18 atoms, 16 k-points, bands at 2 k-points): 23 s on 16 vCPUs (Intel Xeon).", "r²SCAN+rVV10 single point with independent-particle optics (18 atoms, 32 k-points, 183 bands, k·p interpolation between the k-points): 90 s on 4 vCPUs (Intel Xeon).", "r²SCAN+rVV10 single point with independent-particle optics (18 atoms, 32 k-points, 1 k-point for the optics, 42 empty bands): 46 s on 4 vCPUs (Intel Xeon).", "Together these used 15 vCPU-minutes."]}}